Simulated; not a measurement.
{"formula": "Sr2SnTe2S2", "space_group": "P2_1/m", "property": "relaxed structure and formation energy", "method": {"name": "r²SCAN+rVV10", "program": "dft", "known_error": "On compounds with a large volume per atom in our tests, it missed measured formation enthalpies by 0.06 eV per atom and volumes by 1.7% on average. Its competing phases and elements may have used one too. Put on one zero, their energies agreed within 0.13 meV per atom in nine of ten, but about one magnetic run in fifty ended in another state."}, "notes": ["The values with spin–orbit coupling rest on a further run, with no atom moved. All the others leave it out.", "The hull is built from a list of measured and predicted phases of these elements, in the same method. Most of those were relaxed by a learned potential and then loosely by DFT, which in a few left the potential's cell as it was.", "A label such as Sr1 counts that element's sites, in the structure's order.", "Our list of phases has no other structure of this formula, so none was compared.", "Without spin–orbit coupling, a narrow gap in r²SCAN+rVV10 of a compound of Sb, Te, Hg or Tl can be too wide as well as too narrow."], "caution": "Some of these results are doubtful; see the notes after them.", "values": {"formation_energy_eV_per_atom": -1.422, "energy_above_hull_meV_per_atom": 85, "cohesive_energy_eV_per_atom": 4.07, "band_gap_eV": 0.56, "gap_is_direct": false, "least_direct_gap_eV": 0.82, "density_g_per_cm3": 4.82, "volume_Å3_per_atom": 30.19, "magnetic_order": "none", "formation_energy_with_spin_orbit_eV_per_atom": -1.418, "band_gap_with_spin_orbit_eV": 0.5, "least_direct_gap_with_spin_orbit_eV": 0.76, "dimensions_of_bonding": 3, "is_polar": false, "nearest_neighbours_Å": {"Sn–S": 2.43, "Sn–Te": 2.68, "Sr–S": 3.05}, "neighbours": {"Sr1": "4 S (2 at 3.08 and 2 at 3.11 Å), 4 Te (1 at 3.52, 1 at 3.63 and 2 at 3.82 Å) and 2 Sn at 3.81 and 3.83 Å [1 more Te at 4.52 Å]", "Sr2": "4 S (2 at 3.05 and 2 at 3.12 Å), 4 Te (1 at 3.40, 1 at 3.49 and 2 at 3.85 Å) and 1 Sn at 3.71 Å [1 more Te at 4.09 Å]", "Sn": "2 S at 2.43 Å (93° apart) and 2 Te at 2.68 and 2.69 Å [SnS₂Te₂ tetrahedron, angles 93 to 128°]", "Te1": "1 Sn at 2.68 Å and 4 Sr (1 at 3.49, 1 at 3.63 and 2 at 3.85 Å)", "Te2": "1 Sn at 2.69 Å and 4 Sr (1 at 3.40, 1 at 3.52 and 2 at 3.82 Å)", "S": "1 Sn at 2.43 Å and 4 Sr at 3.05 to 3.12 Å"}, "lowest_mixture_of_other_formulas": [{"formula": "SrS", "space_group": "Fm-3m", "share_of_atoms": 0.571, "formation_energy_eV_per_atom": -2.489, "structure_is_from": "the Materials Project"}, {"formula": "Sn3Te4", "space_group": "R-3m", "share_of_atoms": 0.333, "formation_energy_eV_per_atom": -0.252, "structure_is_from": "Alexandria"}, {"formula": "Te", "share_of_atoms": 0.095}], "energy_above_that_mixture_meV_per_atom": 85}, "structure": {"cell": {"a": 7.359, "b": 6.994, "c": 8.563, "beta": 106.45}, "sites": [["Sr", "2e", 0.2117, 0.25, 0.0574], ["Sr", "2e", 0.1758, 0.25, 0.5411], ["Sn", "2e", 0.7519, 0.25, 0.1825], ["Te", "2e", 0.5975, 0.25, 0.4313], ["Te", "2e", 0.5726, 0.25, 0.8619], ["S", "4f", 0.012, 0.4976, 0.7614]], "relaxed_in": "r²SCAN+rVV10", "before_relaxation": {"source": "a guess, made by putting other elements into a known structure and scaling its cell", "space_group": "P2_1/m", "cell": {"a": 7.152, "b": 6.843, "c": 9.016, "beta": 108.36}, "sites": [["Sr", "2e", 0.2097, 0.25, 0.0483], ["Sr", "2e", 0.223, 0.25, 0.5568], ["Sn", "2e", 0.7973, 0.25, 0.2033], ["Te", "2e", 0.609, 0.25, 0.3894], ["Te", "2e", 0.627, 0.25, 0.9207], ["S", "4f", 0.017, 0.5089, 0.7468]]}}, "notes_on_the_results": {"notes": ["DFT reaches this structure both by itself and after a learned potential has taken the relaxation's first steps. No distortion of lower symmetry was looked for, except any that an order of spins or orbitals brings, so the crystal may be unstable against one.", "With a gap as narrow as this crystal's, r²SCAN+rVV10 can put the wrong valley lowest, as it does in Ge.", "The crystal's relaxation moved far from the starting structure.", "Through its 4 Te and 4 S, Sr1 shares faces with 2 Sr, edges with 6 Sr and 4 Sn, and corners with 6 Sr. Through its 4 Te and 4 S, Sr2 shares faces with 2 Sr, edges with 6 Sr and 3 Sn, and corners with 6 Sr and 2 Sn. Through its 2 Te and 2 S, Sn shares edges with 7 Sr, and corners with 2 Sr.", "The formation energy is relative to fcc Sr (ferromagnetic in r²SCAN+rVV10, unlike the real metal; the moments lower that metal by about 8 meV per Sr atom), grey Sn, trigonal Te and orthorhombic S₈.", "No moments survive from a start with parallel spins.", "The band gap is indirect, from Γ to the zone-boundary point k = (0.5, 0, 0). The least direct gap lies at a point near k = (0.13, 0, 0.01). Here k is in the reciprocal axes of the conventional cell."]}, "run_times": {"relaxation_and_ground_state": ["The learned potential PET-MAD, first guess at the structure, which DFT may not use (14 atoms): 14 s on 4 vCPUs (AMD EPYC).", "r²SCAN+rVV10 single point, 3 runs (14 atoms): from 14 s (30 k-points) to 24 s (24 k-points, spin-polarised) on 4 vCPUs (AMD EPYC), summing to 60 s.", "r²SCAN+rVV10 single point (14 atoms, 96 k-points): 15 s on 16 vCPUs (AMD EPYC).", "r²SCAN+rVV10 relaxation, 3 runs (14 atoms): from 9 s (24 k-points, 2 steps) to 16 s (40 k-points, 6 steps) on 16 vCPUs (AMD EPYC), summing to 40 s.", "r²SCAN+rVV10 single point with band energies, 3 runs (14 atoms, 60 k-points): from 13 s (bands at 22 k-points) to 27 s (bands at 127 k-points) on 16 vCPUs (AMD EPYC), summing to 54 s.", "r²SCAN+rVV10+SOC single point with band energies (14 atoms, 30 k-points, bands at 15 k-points): 24 s on 16 vCPUs (AMD EPYC).", "Together these used 40 vCPU-minutes."]}}